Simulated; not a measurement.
{"formula": "Co3NiAlGe3", "space_group": "R3", "property": "electric field gradients and quadrupole couplings", "method": {"name": "r²SCAN", "program": "our DFT code", "known_error": "In our tests on 74 crystals, 83 quadrupole couplings of various elements lay typically 10% from the measured ones, and within 25% four times in five, though small ones can be far off."}, "notes": ["The gradients are for atoms at rest. Vzz is the tensor's principal value of largest size. A coupling is the size of eQVzz/h, for the isotope's tabulated quadrupole moment Q (Stone, IAEA, INDC(NDS)-0833, 2021).", "The gradient at Ni is less sure than the known error says. In our repeats of gradients over 0.3 × 10²¹ V/m² that passed our other checks, our DFT code's and VASP's sizes differed by over a quarter at 17 of 48 sites of Ni and 12 of 44 of Ir, against 4% of all others.", "The remaining notes are on the crystal's structure and ground state.", "r²SCAN puts the magnetic metals Cr, Fe and Co too low in energy beside many of their compounds, so one that has been made can seem unstable, most of all where that element is among its competing phases."], "caution": "Some of these results are doubtful; see the notes after them.", "values": {"sites": {"Co": {"Vzz_1e21_V_per_m2": -2.82, "asymmetry": 0.47, "isotope": "59Co", "quadrupole_coupling_size_MHz": 28.6, "highest_NQR_line_MHz": 5.99}, "Ni": {"Vzz_1e21_V_per_m2": -0.37, "asymmetry": 0.0, "isotope": "61Ni", "quadrupole_coupling_size_MHz": 1.47, "highest_NQR_line_MHz": 0.733}, "Al": {"Vzz_1e21_V_per_m2": -1.21, "asymmetry": 0.0, "Vzz_axis": "along c (towards a neighbouring Ni)", "isotope": "27Al", "quadrupole_coupling_size_MHz": 4.29, "highest_NQR_line_MHz": 1.29}, "Ge": {"Vzz_1e21_V_per_m2": -9.2, "asymmetry": 0.51, "isotope": "73Ge", "quadrupole_coupling_size_MHz": 43.6, "highest_NQR_line_MHz": 7.12}}}, "structure": {"cell": {"a": 6.422, "c": 8.037}, "sites": [["Co", "9b", 0.0154, 0.2619, 0], ["Ni", "3a", 0, 0, 0.53], ["Al", "3a", 0, 0, 0.2245], ["Ge", "9b", 0.0952, 0.709, 0.4383]], "relaxed_in": "r²SCAN", "starting_structure": "a calculated one, made by putting other elements into a structure from the Materials Project or the Crystallography Open Database and relaxing it with the learned potential PET-OMat"}, "ground_state": {"method": "r²SCAN", "program": "our DFT code", "energy_above_hull_meV_per_atom": 65, "magnetic_order": "none"}, "notes_on_the_results": {"notes": ["By Löwdin's projections, Al's p orbital along the axis of Vzz holds 0.84 electrons, and the two across it 0.75 each on average. These counts move charge from anions to cations, so they compare only between sites with like neighbours, and to about 0.03 electron. In our tests an imbalance of under 0.2 electron followed the gradient poorly.", "At Co, Ni and Ge, a coarser mesh of k-points may change the gradient by up to a quarter, or by 0.04 × 10²¹ V/m² where it is small."]}, "run_times": {"this_property": ["Our DFT code, r²SCAN single point with electric field gradients, 2 runs (8 atoms): 22 s (2,000 k-points) and 45 s (4,394 k-points) on 16 vCPUs (AMD EPYC).", "Our DFT code, r²SCAN single point (8 atoms, 1,024 k-points): 72 s on 4 vCPUs (AMD EPYC).", "Together these used 23 vCPU-minutes."]}}